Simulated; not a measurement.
{"formula": "C15H8Cl5NO", "space_group": "P-1", "property": "band gap", "method": {"name": "HSE06, without phonons or spin–orbit coupling, but for the values that name the coupling", "program": "dft", "known_error": ""}, "notes": ["Coordinates of k are in the reciprocal axes of the conventional cell."], "structure": {"cell": {"a": 7.607, "b": 8.729, "c": 12.52, "alpha": 101.28, "beta": 99.17, "gamma": 108.8}, "sites": [["C", "2i", 0.0246, 0.3906, 0.2823], ["C", "2i", 0.0386, 0.2761, 0.4538], ["C", "2i", 0.0461, 0.7837, 0.4644], ["C", "2i", 0.0643, 0.6767, 0.6273], ["C", "2i", 0.0904, 0.7034, 0.8373], ["C", "2i", 0.1256, 0.8736, 0.8799], ["C", "2i", 0.1642, 0.6212, 0.9079], ["C", "2i", 0.223, 0.4036, 0.2951], ["C", "2i", 0.2355, 0.9617, 0.9885], ["C", "2i", 0.2329, 0.7938, 0.4629], ["C", "2i", 0.2412, 0.1926, 0.6228], ["C", "2i", 0.2494, 0.685, 0.6262], ["C", "2i", 0.2679, 0.7056, 0.0183], ["C", "2i", 0.3044, 0.8765, 0.0584], ["C", "2i", 0.3323, 0.7434, 0.5434], ["H", "2i", 0.0304, 0.52, 0.295], ["H", "2i", 0.1828, 0.2841, 0.4519], ["H", "2i", 0.2603, 0.1195, 0.547], ["H", "2i", 0.2965, 0.8403, 0.3983], ["H", "2i", 0.2888, 0.15, 0.6942], ["H", "2i", 0.3234, 0.3259, 0.6367], ["H", "2i", 0.3292, 0.6455, 0.6878], ["H", "2i", 0.4759, 0.7477, 0.5419], ["O", "2i", 0.0432, 0.1636, 0.6156], ["N", "2i", 0.3814, 0.4181, 0.3062], ["Cl", "2i", 0.0317, 0.9777, 0.7979], ["Cl", "2i", 0.1298, 0.4125, 0.8595], ["Cl", "2i", 0.287, 0.1726, 0.0349], ["Cl", "2i", 0.3512, 0.6019, 0.1049], ["Cl", "2i", 0.4355, 0.9831, 0.1923]], "relaxed_in": "r²SCAN+rVV10", "starting_structure": "a measured one from the Crystallography Open Database"}, "values": {"band_gap_eV": 3.79, "gap_type": "indirect", "valence_top_at": "Γ", "conduction_bottom_at": "zone-boundary point k = (0.5, 0, 0)", "least_direct_gap_eV": 3.83, "least_direct_gap_at": "zone-boundary point k = (0.5, 0, −0.5)", "band_gap_with_spin_orbit_eV": 3.79}, "ground_state": {"method": "r²SCAN+rVV10", "program": "dft", "energy_above_hull_meV_per_atom": 319, "band_gap_eV": 3.03, "magnetic_order": "none"}, "notes_on_the_results": {"notes": ["Spin–orbit coupling doesn't change the gap in r²SCAN on this structure, and so is taken not to change HSE06's."]}, "run_times": {"this_property": ["HSE06 single point with band energies (60 atoms, 8 k-points, bands at 5 k-points): 49 s on 32 vCPUs (Intel Xeon).", "r²SCAN single point, 2 runs (60 atoms): 9 s (18 k-points) and 20 s (60 k-points) on 16 vCPUs (AMD EPYC).", "r²SCAN single point with band energies, 2 runs (60 atoms, 18 k-points): 16 s (bands at 36 k-points) and 31 s (bands at 95 k-points) on 16 vCPUs.", "r²SCAN+SOC single point with band energies (60 atoms, 18 k-points, with a search for the band edges over many further k-points): 47 s on 16 vCPUs (Intel Xeon).", "Together these used 59 vCPU-minutes.", "Of these, the runs added for a study of the band edges with spin–orbit coupling (methods run: r²SCAN, r²SCAN+SOC) used 33 vCPU-minutes.", "A calculation may also rest on runs that weren't added for it."]}}